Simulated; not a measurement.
{"formula": "LaScSe2", "space_group": "R3m", "property": "optical response and colour of a metal", "method": {"name": "r²SCAN", "program": "dft", "known_error": "In our tests on 21 metals, its reflectance near 633 nm missed the measured one by 4 percentage points in the median, but by 19 to 28 in copper, TiN and AuAl₂, and in an earlier test by 38 in VN."}, "notes": ["The spectrum is that of independent particles, without local fields or spin–orbit coupling. The free electrons' damping isn't calculated, but taken as 0.1 eV. The transitions between bands are smeared by 0.1 eV, and their lifetimes, which would smooth peaks and dips, are left out.", "A reflectance is a flat surface's at normal incidence, and the colour is that of its mirror reflection in daylight. They and ε are means over polarisations. The film is free-standing and has that mean ε, and the sunlight is AM1.5G. The sphere is far smaller than the wavelength, and a value for a range is a mean over photon energy. The dip is the lowest clear local minimum from 390 to 750 nm, and its place is only rough.", "r²SCAN misplaces the f levels of La, so the transitions from or to them are unreliable.", "The lowest plasmon is taken as the first energy at which ε₁ rises through zero with an ε₂ under 2, or under 5 if that zero is sharp. The strongest peak of energy loss can lie far higher. Over 8 eV ε₁ often grazes zero, so the plasmon can be many eV wide, and another zero could have counted. Its energy hasn't been tested against measurement."], "values": {"unscreened_plasma_energy_of_free_electrons_eV": 2.13, "least_unscreened_plasma_energy_over_polarisations_eV": 1.68, "polarisation_of_plasmon_and_onset": "across c", "lowest_plasmon_eV": 10.26, "interband_onset_eV": null, "reflectance_percent": {"450 nm": 14, "550 nm": 17, "633 nm": 36, "650 nm": 40}, "permittivity_at_633_nm": {"ε1": -1.3, "ε2": 3.6}, "dip_in_reflectance": {"wavelength_nm": 450, "reflectance_percent": 14}, "interband_ε2": {"0.5 eV": 40, "0.75 eV": 66, "1 eV": 36, "1.25 eV": 15, "1.5 eV": 7.7, "2 eV": 3.4, "3 eV": 1.9, "5 eV": 8.5}, "plasmonic_quality_−ε1/ε2_at_633_nm": 0.35, "colour_CIELAB": {"L*": 52, "a*": 17, "b*": 12, "C*": 20}, "sunlight_absorbed_by_an_opaque_piece_percent": 53, "daylight_through_a_10_nm_film_percent": 72, "width_of_hyperbolic_range_eV": 0.0, "absorption_of_a_small_sphere_in_water_um2_per_um3": {"400 to 700 nm": 22, "700 to 1350 nm": 13}, "mean_interband_ε2_from_800_to_2500_nm": 35}, "structure": {"cell": {"a": 3.985, "c": 21.323}, "sites": [["La", "3a", 0, 0, 0], ["Sc", "3a", 0, 0, 0.1754], ["Se", "3a", 0, 0, 0.5747], ["Se", "3a", 0, 0, 0.7656]], "relaxed_in": "r²SCAN", "starting_structure": "a calculated one from the Alexandria database"}, "ground_state": {"method": "r²SCAN", "program": "dft", "energy_above_hull_meV_per_atom": 59, "magnetic_order": "none"}, "notes_on_the_results": {"notes": ["The free electrons' plasma energy is 2.13 eV (2.3 across c and 1.7 along c). The plasmon is given for light polarised across c, where the crystal conducts best. That polarisation's ε₁ first rises through zero at 0.30 eV, but with an ε₂ of 25 that is too damped to count as a plasmon. The lowest zero that is sharp, or has little loss, is the plasmon at 10.26 eV.", "Up to 8 eV, the mean ε₂ of the transitions between bands has local peaks of 69 at 0.7 eV and 8.7 at 5.2 eV. For light polarised across c, the ε₂ of the transitions between bands is already over 1 at 0.3 eV, the lowest energy that is looked at, so no onset is given. A clear window, in which it stays under 1 just above the plasmon, is looked for only where the plasmon lies under 5 eV.", "At 633 nm, depending on the polarisation, it reflects 37% across c and 33% along c, a contrast of 4 points.", "Between 0.5 and 5 eV, a small sphere of it in water absorbs with its most prominent peak at 1.83 eV, where its cross-section for each volume is 46 μm² per μm³ and ε is −2.7 + 3.6i. The sphere's plasmon needs ε₁ near −3.5 and a small ε₂.", "From 6.38 eV to 7.16 eV, ε₁ is negative for one polarisation and positive for another, and that is the widest of several such stretches. But to count as hyperbolic it has to be larger in size than ε₂ in both, and no such range is 0.05 eV wide. Within that stretch it comes nearest at 6.92 eV, where ε is −0.89 + 6.2i across c and 1.2 + 7.9i along c."]}, "run_times": {"this_property": ["r²SCAN single point with independent-particle optics (4 atoms, 722 k-points, 361-point k-mesh for the optics, 73 bands, k·p interpolation between the k-points): 49 s on 4 vCPUs (Intel Xeon)."]}}